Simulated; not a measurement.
{"formula": "Ca2AgGa6Sn", "space_group": "P-4m2", "property": "relaxed structure and formation energy", "method": {"name": "r²SCAN", "program": "dft", "known_error": "On alloys and other crystals with few anions or none in our tests, it missed measured formation enthalpies by 0.05 eV per atom and volumes by 1.5% on average. Its competing phases and elements may have used any of our builds. Put on one zero, their energies agreed within 0.13 meV per atom in nine of ten, but about one magnetic run in fifty ended in another state."}, "notes": ["A learned potential took the relaxation's first steps, and DFT finished it. No distortion of lower symmetry was looked for, except any that an order of spins or orbitals brings, so the crystal may be unstable against one.", "The values with spin–orbit coupling rest on a further run, with no atom moved. All the others leave it out.", "The hull is built from a list of measured and predicted phases of these elements, in the same method. Most of those were relaxed by a learned potential and then loosely by DFT, which in a few left the potential's cell as it was.", "In our tests the cohesive energies of 22 transition metals missed by 0.4 eV per atom on average, and a compound carries its elements' errors in proportion.", "The states at the Fermi level are averaged over about 0.1 eV.", "A label such as Ga1 counts that element's sites, in the structure's order.", "The formation energy is relative to fcc Ca, fcc Ag, α-Ga and grey Sn.", "Our list of phases has no other structure of this formula, so none was compared.", "r²SCAN puts grey tin, the reference for Sn, about 0.1 eV per atom too far below white tin, the metal (against the real difference in Mehl et al., arXiv:2010.07168). So a metal's formation energy can be about 0.1 eV too high for each Sn atom, as our fit to measured intermetallics also finds, with a wide scatter. That changes its energy above the hull only where elemental Sn is a competing phase."], "structure": {"cell": {"a": 4.355, "c": 10.964}, "sites": [["Ca", "2g", 0, 0.5, 0.2618], ["Ag", "1a", 0, 0, 0], ["Ga", "1c", 0.5, 0.5, 0.5], ["Ga", "1d", 0, 0, 0.5], ["Ga", "2g", 0, 0.5, 0.6291], ["Ga", "2g", 0, 0.5, 0.8513], ["Sn", "1b", 0.5, 0.5, 0]], "relaxed_in": "r²SCAN", "before_relaxation": {"source": "a calculated one, made by putting other elements into a structure from the Materials Project or the Crystallography Open Database and relaxing it with the learned potential PET-OMat", "space_group": "P-4m2", "cell": {"a": 4.431, "c": 11.134}, "sites": [["Ca", "2g", 0, 0.5, 0.2605], ["Ag", "1a", 0, 0, 0], ["Ga", "1c", 0.5, 0.5, 0.5], ["Ga", "1d", 0, 0, 0.5], ["Ga", "2g", 0, 0.5, 0.6276], ["Ga", "2g", 0, 0.5, 0.8517], ["Sn", "1b", 0.5, 0.5, 0]]}}, "values": {"formation_energy_eV_per_atom": -0.376, "energy_above_hull_meV_per_atom": 28, "cohesive_energy_eV_per_atom": 3.11, "band_gap_eV": 0.0, "states_at_fermi_level_per_eV_per_atom": 0.21, "unenhanced_sommerfeld_coefficient_mJ_per_K2_per_mol_of_atoms": 0.5, "density_g_per_cm3": 5.79, "volume_Å3_per_atom": 20.79, "magnetic_order": "none", "formation_energy_with_spin_orbit_eV_per_atom": -0.376, "band_gap_with_spin_orbit_eV": 0.0, "states_at_fermi_level_with_spin_orbit_per_eV_per_atom": 0.21, "dimensions_of_bonding": 3, "is_polar": false, "nearest_neighbours_Å": {"Ga–Ga": 2.44, "Ag–Ga": 2.72, "Ga–Sn": 2.72, "Ca–Ga": 3.3}, "neighbours": {"Ca": "12 Ga (4 at 3.30, 4 at 3.32 and 4 at 3.40 Å), 2 Ag at 3.60 Å and 2 Sn at 3.60 Å", "Ag": "4 Ga at 2.72 Å, 4 Sn at 3.08 Å and 4 Ca at 3.60 Å [distorted cuboctahedron]", "Ga1 and Ga2": "8 Ga (4 at 2.60 and 4 at 3.08 Å) and 4 Ca at 3.40 Å [distorted cuboctahedron]", "Ga3": "5 Ga (1 at 2.44 and 4 at 2.60 Å) and 4 Ca at 3.30 Å", "Ga4": "1 Ga at 2.44 Å, 2 Ag at 2.72 Å, 2 Sn at 2.72 Å and 4 Ca at 3.32 Å", "Sn": "4 Ga at 2.72 Å, 4 Ag at 3.08 Å and 4 Ca at 3.60 Å [distorted cuboctahedron]"}, "lowest_mixture_of_other_formulas": [{"formula": "Ca2AgGa7", "space_group": "P-4m2", "share_of_atoms": 0.7, "formation_energy_eV_per_atom": -0.415, "structure_is_from": "the Materials Project"}, {"formula": "Ca3Ag3Ga8", "space_group": "Immm", "share_of_atoms": 0.14, "formation_energy_eV_per_atom": -0.429, "structure_is_from": "OQMD"}, {"formula": "CaGaSn", "space_group": "P6_3/mmc", "share_of_atoms": 0.09, "formation_energy_eV_per_atom": -0.595, "structure_is_from": "the Materials Project"}, {"formula": "Sn", "share_of_atoms": 0.07}], "energy_above_that_mixture_meV_per_atom": 28}, "notes_on_the_results": {"notes": ["No moments survive from a start with parallel spins."]}, "run_times": {"relaxation_and_ground_state": ["The learned potential PET-MAD, first guess at the structure, which DFT may not use (10 atoms): 13 s on 4 vCPUs (AMD EPYC).", "r²SCAN single point, 4 runs (10 atoms): from 10 s (144 k-points, light settings) to 23 s (432 k-points) on 4 vCPUs (AMD EPYC), summing to 64 s.", "r²SCAN relaxation (10 atoms, 196 k-points, 5 steps): 14 s on 16 vCPUs (AMD EPYC).", "r²SCAN single point with band energies (10 atoms, 256 k-points, bands at 121 k-points): 13 s on 16 vCPUs (AMD EPYC).", "r²SCAN single point with density of states (10 atoms, 147 k-points, 1,176-point k-mesh for the density of states): 15 s on 16 vCPUs (AMD EPYC).", "r²SCAN+SOC single point with density of states (10 atoms, 147 k-points, 1,176-point k-mesh for the density of states): 46 s on 16 vCPUs (AMD EPYC).", "Together these used 29 vCPU-minutes."]}}